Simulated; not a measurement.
{"formula": "Ti2CoPd9", "space_group": "P4/mmm", "property": "plasma frequency and Fermi velocity", "method": {"name": "r²SCAN", "program": "The DFT code and BoltzTraP2 26.3.1", "known_error": "In our tests on 28 metals, its plasma frequencies missed the measured ones by 13% in the median and were mostly too high, most of all in the magnets Fe and FeSn, at 1.7 and 2.6 times the measured."}, "notes": ["BoltzTraP2 interpolated the bands from 1865 irreducible k-points. The sums over the Fermi surface are at 300 K, without spin–orbit coupling, averaged over magnetic domains. The plasma frequency is Drude's, unscreened. All electrons are taken to have one mean free path λ, which isn't calculated. Correlations that make electrons heavier are left out.", "These are the figures of the magnetic order that is given, and can change much with that order.", "The remaining notes are on the crystal's structure and ground state.", "r²SCAN puts the magnetic metals Cr, Fe and Co too low in energy beside many of their compounds, so one that has been made can seem unstable, most of all where that element is among its competing phases.", "r²SCAN can give a metal moments that are too large, or that the real one lacks, and can choose the wrong order."], "values": {"plasma_frequency_eV": 2.47, "rms_fermi_velocity_1e5_m_per_s": 2.31, "resistivity_times_mean_free_path_1e-16_ohm_m2": 21.6, "lowest_plasma_frequency_eV": 1.85, "highest_plasma_frequency_eV": 2.73, "resistivity_times_mean_free_path_along_best_axis_1e-16_ohm_m2": 17.7, "resistivity_times_mean_free_path_along_worst_axis_1e-16_ohm_m2": 38.7}, "structure": {"cell": {"a": 3.888, "c": 11.613}, "sites": [["Ti", "2g", 0, 0, 0.3275], ["Co", "1a", 0, 0, 0], ["Pd", "1c", 0.5, 0.5, 0], ["Pd", "2e", 0, 0.5, 0.5], ["Pd", "2h", 0.5, 0.5, 0.3345], ["Pd", "4i", 0, 0.5, 0.1685]], "relaxed_in": "r²SCAN", "starting_structure": "a calculated one from the Alexandria database"}, "ground_state": {"method": "r²SCAN", "program": "dft", "energy_above_hull_meV_per_atom": 27, "magnetic_order": "antiferromagnetic"}, "notes_on_the_results": {"notes": ["The plasma frequency is 2.73 eV in the ab plane and 1.85 along c, with a root mean square of 2.47. On their own k-mesh, these sums have 0.64 states per eV and atom at the Fermi level.", "The resistivity times λ is 17.7 × 10⁻¹⁶ Ω m² in the ab plane and 38.7 along c, with a harmonic mean of 21.6."]}, "run_times": {"this_property": ["r²SCAN single point with band energies, 25 runs (24 atoms, 320 k-points, spin-polarised): from 61 s (bands at 113 k-points) to 8.4 min (bands at 207 k-points) on 16 vCPUs, summing to 97 min.", "BoltzTraP2, band interpolation and Boltzmann transport, 5 runs (24 atoms, 24 bands): from 4 s (49 irreducible k-points) to 32 s (1,865 irreducible k-points) on 4 vCPUs (AMD EPYC), summing to 53 s.", "Together these used 26 vCPU-hours."]}}